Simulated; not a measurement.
{"formula": "AgSO4·H2O", "space_group": "P-1", "property": "band gap", "method": {"name": "HSE06, without phonons or spin–orbit coupling", "program": "dft", "known_error": "We have no test on such magnets, and in our tests on 44 magnetic insulators of 3d metals HSE06 missed the measured gap by 0.7 eV on average."}, "notes": ["Whether the gap is direct is judged in the zone of the magnetic cell, which is twice as large as the crystal's primitive cell and folds its bands.", "The remaining notes are on the crystal's structure and ground state.", "r²SCAN can choose the wrong magnetic order, or give one to a crystal that really has none."], "structure": {"cell": {"a": 5.141, "b": 5.402, "c": 7.912, "alpha": 106.43, "beta": 105.08, "gamma": 92.77}, "sites": [["Ag", "1a", 0, 0, 0], ["Ag", "1f", 0.5, 0, 0.5], ["H", "2i", 0.0048, 0.2592, 0.6795], ["H", "2i", 0.2035, 0.6201, 0.2207], ["S", "2i", 0.3826, 0.6801, 0.7664], ["O", "2i", 0.1455, 0.7886, 0.275], ["O", "2i", 0.2695, 0.4261, 0.631], ["O", "2i", 0.2762, 0.7226, 0.9282], ["O", "2i", 0.3149, 0.3171, 0.1724], ["O", "2i", 0.3177, 0.8994, 0.6904]], "relaxed_in": "r²SCAN", "starting_structure": "a calculated one from the Open Quantum Materials Database"}, "values": {"band_gap_eV": 2.16, "gap_type": "indirect", "least_direct_gap_eV": 2.21, "sizes_of_the_largest_moments_within_atomic_spheres_μB": {"Ag": 0.56}}, "ground_state": {"method": "r²SCAN", "program": "dft", "energy_above_hull_meV_per_atom": 0, "band_gap_eV": 0.82, "magnetic_order": "antiferromagnetic"}, "run_times": {"this_property": ["HSE06 single point with band energies (36 atoms, 24 k-points, bands at 4 k-points, spin-polarised): 74 s on 16 vCPUs (AMD EPYC)."]}}